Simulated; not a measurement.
{"material": "amorphous Si₅₆La₃₆Al₈ oxynitride with 15% N", "nominal_atomic_percent": {"Al": 3.01, "La": 13.56, "N": 9.35, "O": 52.99, "Si": 21.09}, "how_its_cells_were_made": "The learned potential PET-MAD-S 1.6 cooled 6 melts of about 100 atoms (starting temperature 3600 to 4200 K) at 80 to 93 K/ps, with its pressure corrected to DFT's, to 45% of their starting temperature, and then to 300 K in a few ps. VASP, in r²SCAN+rVV10 without spin, then relaxed each glass's atoms and volume at 0 K. Springs kept the hot anions from pairing. So fast a quench leaves more disorder than a real glass has, and the composition may really crystallise or unmix.", "cell": "Number 1 of 6. One cell's values scatter about the glass's.", "atoms_in_the_cell": {"Al": 3, "La": 14, "N": 9, "O": 54, "Si": 21}, "structure": {"method": "A learned potential's quench, last relaxed in r²SCAN+rVV10 by our DFT code.", "cubic_cell_side_angstrom": 11.263, "positions_angstrom": {"Al": [[4.46, 4.45, 1.69], [5.46, 9.84, 9.05], [0.46, 6.88, 4.97]], "La": [[10.19, 10.23, 0.17], [8.04, 6.92, 10.46], [9.6, 9.8, 4.34], [0.36, 7.47, 9.09], [1.88, 7.41, 1.91], [6.16, 6.76, 4.63], [1.71, 11.24, 5.29], [2.59, 4.48, 5.61], [9.31, 2.81, 0.3], [4.05, 6.15, 10.2], [9.21, 3.22, 5.48], [2.71, 10.84, 0.45], [9.34, 6.76, 2.78], [6.04, 1.21, 3.13]], "N": [[10.34, 5.41, 9.96], [6.56, 9.96, 0.85], [3.97, 8.92, 1.63], [2.27, 6.68, 4.8], [4.5, 8.43, 4.42], [9.19, 9.12, 1.98], [2.3, 9.12, 6.27], [9.54, 4.93, 7.15], [0.0, 5.56, 1.64]], "O": [[10.48, 1.03, 1.36], [2.84, 2.14, 4.66], [6.67, 8.14, 6.33], [8.19, 5.14, 1.15], [1.17, 9.3, 0.67], [3.48, 5.81, 1.33], [1.65, 1.48, 2.35], [6.35, 11.22, 9.55], [7.0, 7.98, 2.79], [2.32, 9.33, 3.69], [11.11, 8.02, 3.81], [6.81, 8.69, 8.88], [4.51, 2.49, 7.03], [8.8, 7.45, 7.84], [2.15, 3.29, 7.86], [1.87, 4.01, 3.16], [1.17, 0.97, 7.7], [8.23, 0.69, 0.01], [6.68, 5.44, 9.32], [4.19, 9.98, 7.91], [5.54, 1.24, 0.35], [6.45, 2.39, 5.07], [9.92, 8.28, 10.27], [1.5, 6.09, 10.72], [4.93, 4.59, 5.49], [10.37, 10.97, 8.72], [11.1, 7.01, 6.62], [11.13, 5.27, 4.3], [0.95, 0.44, 10.39], [2.87, 7.65, 8.61], [8.46, 9.96, 7.08], [8.15, 4.78, 3.77], [4.02, 2.84, 2.37], [4.15, 11.11, 3.19], [4.16, 4.57, 8.57], [6.86, 3.79, 7.17], [9.24, 1.22, 6.67], [1.58, 9.84, 8.72], [10.91, 3.03, 8.57], [5.81, 7.4, 0.06], [8.88, 6.97, 5.22], [0.33, 3.47, 0.12], [11.04, 0.49, 3.89], [0.42, 2.91, 6.0], [3.82, 2.09, 9.66], [7.46, 10.6, 3.39], [10.86, 10.43, 6.24], [4.47, 9.48, 10.48], [7.56, 2.78, 2.08], [4.85, 3.87, 0.08], [5.88, 4.88, 2.58], [6.3, 2.75, 9.54], [10.75, 3.03, 3.0], [8.56, 3.57, 9.23]], "Si": [[9.92, 4.37, 8.69], [7.02, 3.98, 8.79], [0.28, 5.07, 11.22], [5.13, 2.48, 10.6], [0.74, 2.56, 7.51], [2.91, 8.24, 4.99], [2.65, 2.54, 3.13], [7.54, 9.42, 2.22], [9.69, 11.04, 7.2], [0.0, 1.48, 2.64], [2.86, 9.09, 7.84], [7.64, 8.58, 7.48], [3.98, 9.49, 3.21], [6.75, 0.12, 11.09], [5.67, 3.3, 6.14], [9.51, 6.53, 6.64], [3.71, 3.07, 8.34], [7.41, 4.37, 2.38], [0.3, 4.49, 2.91], [0.73, 11.21, 8.91], [5.24, 8.84, 0.54]]}}, "density": {"method": "The volume that VASP's r²SCAN+rVV10 gave after the learned potential's quench.", "known_error": "It was 4% from the measured density (root mean square) in 45 oxide glasses and dense films.", "g_per_cm3": 4.19}, "thermal_conductivity": {"method": "Calculated by the harmonic theory of Allen and Feldman, in r²SCAN+rVV10 without spin, by our plane-wave PAW DFT code. That relaxed the cell's atoms again at its volume, to 0.003 eV/Å, and found its force constants by perturbation theory, at 500 eV and Γ. They were interpolated to 4×4×4 wavevectors, with the long-ranged forces of the Born charges. A mode's diffusivity sums its couplings to the others by the heat flux, and we gave that sum's delta function a Gaussian's standard deviation of 1.3 meV, which is four spacings of the lower half of the modes. The modes have Bose–Einstein statistics, and the structure is frozen at every temperature. Anharmonicity, the long free paths of sound waves, any electrons' heat and a film's interfaces are left out.", "known_error": "It usually reads low, and it failed its check on films. For about 55 bulk oxide glasses at room temperature, it gave a median 0.8 of the measured value, and 0.65 to 1.1 for eight in ten. About a quarter of those were measured as diffusivities, which we multiplied by our own heat capacities. For 19 oxide and nitride films the median was 0.8 too, but that range was 0.5 to 1.6, and it predicted the changes between one laboratory's films no better than assuming none. In–Zn and In–Ga–Zn oxides read 0.45 to 0.75, and no oxide of Hf or Zr could be checked. Other temperatures are nearly unchecked, and the cold values can be much lower still, as Si₃N₄'s was at 100 K.", "at_300_k_w_per_m_k": 0.689, "along_x_y_and_z_at_300_k_w_per_m_k": [0.763, 0.639, 0.666], "by_temperature_w_per_m_k": {"100 K": 0.364, "150 K": 0.491, "200 K": 0.579, "250 K": 0.642, "300 K": 0.689, "400 K": 0.752, "500 K": 0.79, "600 K": 0.815}}, "dielectric_response": {"method": "Perturbation theory in r²SCAN+rVV10 by our DFT code, on a shifted 2×2×2 mesh, with the ions' part from the harmonic modes at Γ. One soft mode can dominate that part in a cell.", "known_error": "These weren't themselves checked against measurements. In 356 oxide cells both constants were a median 2% above those of a method in VASP, whose static constant erred by about 25% against measured oxides. That one was 1.6 to 1.8 times too high for five of nine films with much La or Zr, and only 0.4 to 0.6 of the four highest measured constants, those of Nb₂O₅, SrTa₂O₆, LaLuO₃ and a bismuth borate.", "electronic_dielectric_constant": 3.28, "static_dielectric_constant": 12.4, "mean_born_charges_e": {"Al": 2.72, "La": 3.98, "N": -2.43, "O": -2.01, "Si": 3.18}}, "run_times": ["r²SCAN+rVV10 relaxation, perturbation theory with a field and Allen–Feldman sums in our DFT code (101 atoms): 545 s on 16 vCPUs (AMD EPYC)."]}